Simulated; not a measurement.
{"formula": "Co3Al2Si3", "space_group": "P-1", "property": "plasma frequency and Fermi velocity", "method": {"name": "r²SCAN", "program": "The DFT code and BoltzTraP2 26.3.1", "known_error": "In our tests on 28 metals, its plasma frequencies missed the measured ones by 13% in the median and were mostly too high, most of all in the magnets Fe and FeSn, at 1.7 and 2.6 times the measured."}, "notes": ["BoltzTraP2 interpolated the bands from 1542 irreducible k-points. The sums over the Fermi surface are at 300 K, without spin–orbit coupling. The plasma frequency is Drude's, unscreened. All electrons are taken to have one mean free path λ, which isn't calculated. Correlations that make electrons heavier are left out.", "These are the figures of the magnetic order that is given, and can change much with that order.", "The remaining notes are on the crystal's structure and ground state.", "r²SCAN puts the magnetic metals Cr, Fe and Co too low in energy beside many of their compounds, so one that has been made can seem unstable, most of all where that element is among its competing phases."], "caution": "The crystal's structure or ground state is in some doubt; see the notes after the results.", "values": {"plasma_frequency_eV": 2.33, "rms_fermi_velocity_1e5_m_per_s": 2.97, "resistivity_times_mean_free_path_1e-16_ohm_m2": 33.4, "lowest_plasma_frequency_eV": 2.07, "highest_plasma_frequency_eV": 2.66, "resistivity_times_mean_free_path_along_best_axis_1e-16_ohm_m2": 26.5, "resistivity_times_mean_free_path_along_worst_axis_1e-16_ohm_m2": 40.1, "spin_polarisation_of_current_percent": 73}, "structure": {"cell": {"a": 4.662, "b": 6.259, "c": 7.346, "alpha": 97.48, "beta": 108.44, "gamma": 103.81}, "sites": [["Co", "2i", 0.0152, 0.2998, 0.4148], ["Co", "2i", 0.1374, 0.3191, 0.0622], ["Co", "2i", 0.3838, 0.0071, 0.2219], ["Al", "2i", 0.0904, 0.65, 0.2767], ["Al", "2i", 0.3956, 0.675, 0.0083], ["Si", "2i", 0.1497, 0.9884, 0.8709], ["Si", "2i", 0.2701, 0.0468, 0.5127], ["Si", "2i", 0.4569, 0.5903, 0.6474]], "relaxed_in": "r²SCAN", "starting_structure": "a guess, made by putting other elements into another crystal's structure, and relaxing or resizing it with learned potentials"}, "ground_state": {"method": "r²SCAN", "program": "dft", "energy_above_hull_meV_per_atom": 113, "magnetic_order": "ferromagnetic", "kind_of_order_is_decided_in_this_method": false}, "notes_on_the_results": {"notes": ["The plasma frequency is 2.66 eV at 19° from the normal to the bc plane, 2.23 at 18° from the normal to the ac plane and 2.07 at 16° from [11−1], with a root mean square of 2.33.", "The resistivity times λ is 26.5 × 10⁻¹⁶ Ω m² at 23° from the normal to the bc plane, 36.9 at 22° from [011] and 40.1 at 2° from [11−1], with a harmonic mean of 33.4.", "The mean plasma frequency is 2.17 eV for the majority spin and 0.86 eV for the minority spin, which add in squares. In these sums the two spins have 0.11 and 0.17 states per eV and atom, with root-mean-square velocities of 4.36 and 1.41 × 10⁵ m/s. With one relaxation time, the current's spin polarisation is 73%, in favour of the majority spin.", "The remaining notes are on the crystal's structure and ground state.", "The magnetic order is undecided, since the lowest states are too close to rank with confidence. DFT often gives a metal weak moments that the real one lacks, so this one's may not be real."]}, "run_times": {"this_property": ["r²SCAN single point with band energies, 8 runs (16 atoms, 560 k-points, spin-polarised): from 60 s (bands at 282 k-points) to 83 s (bands at 514 k-points) on 16 vCPUs (AMD EPYC), summing to 9.6 min.", "BoltzTraP2, band interpolation and Boltzmann transport, 3 runs (16 atoms, 11 bands): from 3 s (212 irreducible k-points) to 10 s (1,542 irreducible k-points) on 4 vCPUs (AMD EPYC), summing to 18 s.", "Together these used 2.6 vCPU-hours."]}}